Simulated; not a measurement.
{"formula": "La3Se2S", "space_group": "I4/mmm", "property": "Bader charges", "method": {"name": "r²SCAN+rVV10, with Bader's analysis of the density", "program": "our DFT code", "known_error": "In our tests on over 100 crystals, our DFT code's and VASP's mean charges of an element differed by 0.01 e in the median, and by about 0.3 e at most, in perchlorates, where our DFT code's match a calculation with all the electrons."}, "notes": ["A Bader charge is not an oxidation state: in a salt it's usually smaller, and in an alloy it also counts how the atoms share the space.", "Our own script averages the atoms' charges, and gives any maximum of the density on a bond between two like atoms of a non-metal or metalloid to those atoms.", "Electrons between the atoms, as in an electride, count as an atom's unless the density has a maximum there."], "caution": "The crystal's structure or ground state is in some doubt; see the notes after the results.", "values": {"mean_charges_e": {"La": 1.55, "Se": -1.52, "S": -1.6}, "mean_basin_volumes_Å3": {"La": 23.2, "Se": 32.0, "S": 29.3}}, "structure": {"cell": {"a": 4.252, "c": 18.021}, "sites": [["La", "2a", 0, 0, 0], ["La", "4e", 0, 0, 0.3383], ["Se", "4e", 0, 0, 0.1683], ["S", "2b", 0, 0, 0.5]], "relaxed_in": "r²SCAN+rVV10", "starting_structure": "a calculated one from the Alexandria database"}, "ground_state": {"method": "r²SCAN+rVV10", "program": "our DFT code", "energy_above_hull_meV_per_atom": 12, "magnetic_order": "none"}, "notes_on_the_results": {"notes": ["The remaining notes are on the crystal's structure and ground state.", "Another structure of this formula, one from OQMD in space group P-3m1, lies 9 meV per atom below the crystal."]}, "run_times": {"this_property": ["Our DFT code, r²SCAN+rVV10 single point with Bader charges (6 atoms, 512 k-points): 21 s on 4 vCPUs (Intel Xeon)."]}}